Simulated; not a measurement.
{"formula": "Ca2HgCl6", "space_group": "C2/m", "property": "effective masses", "method": {"name": "r²SCAN+rVV10 without spin–orbit coupling or phonons, as the bare bands' conductivity masses, averaged over each edge's carriers at 300 K", "program": "The DFT code and BoltzTraP2 26.3.1", "known_error": "In our tests against HSE06 with spin–orbit coupling, r²SCAN's mean masses were 8% off for the electrons of 12 semiconductors and 13% off for the holes of nine, which were mostly too light."}, "notes": ["A carrier's mass is the harmonic mean over directions.", "The distance to the next band is the least at one k-point, among the states within 0.1 eV of the edge.", "Spin–orbit coupling on its heavy atoms can change the masses markedly.", "Coordinates of k are in the reciprocal axes of the conventional cell.", "The remaining notes are on the crystal's structure and ground state.", "The gap of a halide in r²SCAN+rVV10 is typically 25 to 35% too narrow, by our tests."], "caution": "The crystal's structure or ground state is in some doubt; see the notes after the results.", "structure": {"cell": {"a": 13.432, "b": 4.024, "c": 9.057, "beta": 99.52}, "sites": [["Ca", "4i", 0.3348, 0, 0.6709], ["Hg", "2a", 0, 0, 0], ["Cl", "4i", 0.0254, 0, 0.3005], ["Cl", "4i", 0.3038, 0, 0.3644], ["Cl", "4i", 0.3635, 0, 0.9781]], "relaxed_in": "r²SCAN+rVV10", "starting_structure": "a calculated one from the Alexandria database"}, "values": {"electron_mass_mₑ": 0.62, "electron_masses_by_direction_mₑ": {"along b": 0.51, "at 8° from a": 0.65, "at 8° from the normal to the ab plane": 0.75}, "electron_mass_within_layers_mₑ": 0.6, "electron_density_of_states_mass_mₑ": 0.6, "effective_density_of_conduction_states_at_300_K_per_cm3": 1.2e+19, "conduction_bottom_at": "Γ", "distance_to_the_next_conduction_band_eV": 2.83, "hole_mass_mₑ": 1.9, "hole_masses_by_direction_mₑ": {"at 13° from c": 1.3, "at 13° from the normal to the bc plane": 2.4, "along b": 2.5}, "hole_mass_within_layers_mₑ": 2.1, "hole_density_of_states_mass_mₑ": 5.8, "effective_density_of_valence_states_at_300_K_per_cm3": 3.5e+20, "valence_top_at": "zone-boundary point k = (0.5, 0.5, −0.5)", "distance_to_the_next_valence_band_eV": 0.0}, "ground_state": {"method": "r²SCAN+rVV10", "program": "dft", "energy_above_hull_meV_per_atom": 41, "magnetic_order": "none"}, "notes_on_the_results": {"notes": ["The remaining notes are on the crystal's structure and ground state.", "Started from a learned potential's guess instead, DFT relaxes the crystal into another form, with space group C2/m and 26.67 Å³ per atom, which is 3 meV per atom lower."]}, "run_times": {"this_property": ["r²SCAN+rVV10 single point with band energies, 6 runs (9 atoms, 48 k-points): from 7 s (bands at 320 k-points) to 14 s (bands at 291 k-points) on 16 vCPUs, summing to 66 s.", "BoltzTraP2, band interpolation and Boltzmann transport (9 atoms, 4 bands, 682 irreducible k-points): 26 s on 4 vCPUs (Intel Xeon).", "Together these used 19 vCPU-minutes."]}}